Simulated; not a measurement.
{"reaction": "WCp(CO)2(NO) → WCp(CO)2 + NO", "what": "Loss of NO from dicarbonyl(cyclopentadienyl)(nitrosyl)tungsten as a neutral molecule, in the gas", "ligands": {"Cp": "cyclopentadienyl", "CO": "carbonyl", "NO": "nitrosyl"}, "about": "Each species is calculated as one uncharged molecule in vacuum, in its lowest form found, whatever its form in a real solid, liquid or vapour. Molecules are chosen to fill series, and some have never been made.", "series": ["Loss of NO from MCp(CO)2(NO) as a neutral molecule, in the gas"], "method": {"program": "The DFT code, in Gaussian basis sets, with all electrons and scalar relativity (X2C).", "structures": "Shapes, conformers and spins were searched with the learned potential OrbMol-v2. The lowest few of each spin were then relaxed in PBE0-D3(BJ), which also gave the harmonic vibrations. That used x2c-TZVPPall on C and H, and the energies' basis on other atoms.", "energies": "Single points on those structures, each with a search for lower electronic states, in x2c-TZVPPall (quadruple zeta from K on) with added diffuse functions, and with no counterpoise correction. Open shells are unrestricted, and so is a singlet where that lowers it. Each species has the spin that is lowest in ωB97M-V, which is the main method. ωB97M(2) is a double hybrid. Its second-order term can fail badly for a partly filled d shell, above all in the first row.", "CCSD(T)": "On restricted Hartree–Fock orbitals, in x2c-TZVPPall, plus MP2's change on going to x2c-QZVPPall with added diffuse functions. Hf to Hg instead have cc-pwCVTZ-PP and cc-pwCVQZ-PP, with core potentials. The valence is correlated, with any shells just under it, and the rest is frozen. It isn't extrapolated to a complete basis.", "thermal_terms": "An ideal gas at 1 bar, of rigid rotors with PBE0-D3(BJ)'s unscaled harmonic vibrations. The entropy of modes under about 100 cm⁻¹ is damped by Grimme's formula. Only one conformer counts, so entropies and free energies of floppy molecules are rough. All the methods share these terms, and the spin–orbit shift.", "charges_and_bond_orders": "Intrinsic charges and spin populations come from the DFT code's own form of intrinsic atomic orbitals, and bond orders are Wiberg–Mayer indices in similar orbitals.", "spin_orbit_coupling": "Its shift is that of self-consistent two-component PBE0, in a triple-zeta basis with spin–orbit core potentials on heavy atoms. A light degenerate radical has its first-order lowering instead, and a free F, Cl or Br atom has its hydride's shift plus that lowering (an atom's from the DFT code's built-in PBE atom)."}, "check_against_measurements": "This reaction counts as unchecked, as the check had too few cases like it. On 25 measured binding enthalpies of neutral ligands (mostly CO on transition metals, and amines and ethers on group 13), ωB97M-V is off by a mean of 13 kJ/mol (12%), and misses the marks that were set beforehand.", "check_of_the_search": "Of 139 random reactions that were searched again, with 2.5 times the effort and other random starts, 0 of 263 species and 2 of 32 saddles came out over 4 kJ/mol lower. The largest fall in a barrier was 41 kJ/mol (13%). The reaction enthalpies moved by a mean of 0.1 kJ/mol (0.04%). That leaves out 1 whose repeat hadn't ended.", "doubts": ["Some of these results are doubtful; see the notes after them."], "products_less_reactants": {"enthalpy_at_298_K_kJ_per_mol": {"ωB97M-V": 352.4, "PBE0-D3(BJ)": 391.5, "r²SCAN-D4": 426.6, "ωB97M(2)": 420.9, "CCSD(T)": 406.4}, "agreement": "The 5 values agree on its sign. They span 74 kJ/mol, or 21% of ωB97M-V's.", "its_parts_kJ_per_mol": {"ωB97M-V electronic energy": 362.8, "spin–orbit shift": -3.7, "PBE0-D3(BJ) zero-point energy": -10.7, "heating to 298 K": 4.0}, "PBE0-D3(BJ)_entropy_at_298_K_J_per_mol_K": 190, "ωB97M-V_Gibbs_energy_at_1_bar_kJ_per_mol": {"298 K": 296, "500 K": 256, "700 K": 218}, "D3(BJ)_dispersion's_part_of_PBE0's_value_kJ_per_mol": 8.8}, "the_broken_bond_in_PBE0-D3(BJ)": {"ligand": "NO", "distances_Å": {"W–N": 1.808}, "bond_order": 1.54, "relaxed_force_constant_N_per_m": 588, "ligand's_intrinsic_charge_e": -0.17, "ligand's_Bader_charge_e": -0.56, "electronic_energy_to_part_the_unrelaxed_fragments_kJ_per_mol": 450, "their_relaxation_afterwards_kJ_per_mol": {"the rest": -45, "the ligand": -4}}, "repeat_with_ωB97M-V's_structures": {"reaction": {"enthalpy_at_298_K_kJ_per_mol": {"ωB97M-V": 351.3, "PBE0-D3(BJ)": 390.1, "r²SCAN-D4": 424.7, "ωB97M(2)": 419.0}, "change_from_the_first_kJ_per_mol": {"ωB97M-V electronic energy": 0.3, "zero-point energy": -2.0}}}, "ceilings_on_the_rate": {"method": "A rough ceiling, as no path was searched: the equilibrium constant, times the rate at which the two products would rejoin if every collision of hard spheres 5 Å across did so, and at most kT/h. A barrier to rejoining, a change of spin or the need to line up makes the real rate lower, perhaps by powers of ten. It's the forward rate alone, in the high-pressure limit, so a small molecule at a reactor's pressure can be far slower, and a surface far faster. The rates aren't checked against measurements, and an error of 10 kJ/mol changes one 8-fold at 300 °C. The methods share their entropies, whose error can be tenfold too, and isn't in the spread.", "200 °C": {"log10_of_the_rate_per_s": {"ωB97M-V": -19.0, "PBE0-D3(BJ)": -23.3, "r²SCAN-D4": -27.2, "ωB97M(2)": -26.6, "CCSD(T)": -25.0}, "spread_across_methods_in_powers_of_ten": 8.2, "in_ωB97M-V": {"set_by": "the products' parting", "ΔH_kJ_per_mol": 352, "log10_of_the_prefactor_of_exp(−ΔH/RT)_per_s": 19.8}}, "300 °C": {"log10_of_the_rate_per_s": {"ωB97M-V": -12.3, "PBE0-D3(BJ)": -15.8, "r²SCAN-D4": -19.0, "ωB97M(2)": -18.5, "CCSD(T)": -17.2}, "spread_across_methods_in_powers_of_ten": 6.8, "in_ωB97M-V": {"set_by": "the products' parting", "ΔH_kJ_per_mol": 351, "log10_of_the_prefactor_of_exp(−ΔH/RT)_per_s": 19.7}}, "400 °C": {"log10_of_the_rate_per_s": {"ωB97M-V": -7.5, "PBE0-D3(BJ)": -10.5, "r²SCAN-D4": -13.3, "ωB97M(2)": -12.8, "CCSD(T)": -11.7}, "spread_across_methods_in_powers_of_ten": 5.8, "in_ωB97M-V": {"set_by": "the products' parting", "ΔH_kJ_per_mol": 350, "log10_of_the_prefactor_of_exp(−ΔH/RT)_per_s": 19.6}}}, "species": [{"species": "WCp(CO)2(NO)", "name": "dicarbonyl(cyclopentadienyl)(nitrosyl)tungsten", "formula": "C7H5NO3W", "spin": "singlet", "spins_tried": ["singlet", "triplet", "quintet"], "starts_relaxed": {"by the learned potential": 38, "by DFT, until clearly higher": 6}, "in_PBE0-D3(BJ)": {"bonds_to_the_centre": [{"ligand": "Cp", "count": 1, "binds": "by 5 of its 5 possible donor atoms", "distances_Å": {"W–C": [2.35, 2.351, 2.356, 2.362, 2.364]}, "sum_of_those_bonds'_orders": 1.14, "ligand's_intrinsic_charge_e": -0.3}, {"ligand": "CO", "count": 2, "distances_Å": {"W–C": 1.973}, "bond_order": 1.06, "relaxed_force_constant_N_per_m": 327, "ligand's_intrinsic_charge_e": -0.08}, {"ligand": "NO", "count": 1, "distances_Å": {"W–N": 1.808}, "bond_order": 1.54, "relaxed_force_constant_N_per_m": 588, "ligand's_intrinsic_charge_e": -0.17}], "angles_degrees": {"C–W–C": [88], "C–W–Cp": [122], "C–W–N": [91], "Cp–W–N": [130]}, "centre's_charge_e": {"intrinsic": 0.64, "Bader": 1.64}, "dipole_moment_D": 4.54, "highest_filled_level_eV": -6.31, "orbital_gap_eV": 4.51, "zero_point_energy_kJ_per_mol": 289.1, "entropy_at_298_K_J_per_mol_K": 445, "strongest_harmonic_infrared_bands_[cm⁻¹,km/mol]": [[481, 43], [832, 41], [1822, 1334], [2040, 1250], [2109, 774]], "atoms_Å": "W 0.000 0.000 0.000; C -0.427 2.088 1.022; C 0.522 1.402 1.828; C -0.097 0.236 2.336; C -1.435 0.199 1.857; C -1.630 1.343 1.035; H -0.260 3.012 0.492; H 1.538 1.714 2.015; H 0.361 -0.487 2.992; H -2.175 -0.550 2.091; H -2.543 1.609 0.526; C -1.244 -0.549 -1.429; O -1.994 -0.836 -2.248; C 0.583 -1.880 0.134; O 0.932 -2.965 0.255; N 1.298 0.363 -1.205; O 2.149 0.656 -1.947"}}, {"species": "WCp(CO)2", "name": "dicarbonyl(cyclopentadienyl)tungsten", "formula": "C7H5O2W", "spin": "quartet", "⟨S²⟩_in_ωB97M-V": 3.764, "spins_tried": ["doublet", "quartet", "sextet"], "electronic_energies_of_other_low_spins_over_this_one_kJ_per_mol": {"doublet": {"ωB97M-V": 9.3, "PBE0-D3(BJ)": 3.7, "r²SCAN-D4": -1.9, "ωB97M(2)": -10.1}}, "starts_relaxed": {"by the learned potential": 58, "by DFT, until clearly higher": 5}, "in_PBE0-D3(BJ)": {"bonds_to_the_centre": [{"ligand": "Cp", "count": 1, "binds": "by 5 of its 5 possible donor atoms", "distances_Å": {"W–C": [2.361, 2.361, 2.367, 2.386, 2.386]}, "sum_of_those_bonds'_orders": 1.22, "ligand's_intrinsic_charge_e": -0.34}, {"ligand": "CO", "count": 2, "distances_Å": {"W–C": 1.976}, "bond_order": 1.15, "relaxed_force_constant_N_per_m": 331, "ligand's_intrinsic_charge_e": -0.18}], "angles_degrees": {"C–W–C": [86], "C–W–Cp": [137]}, "centre's_charge_e": {"intrinsic": 0.7, "Bader": 1.3}, "centre's_intrinsic_spin_population": 2.28, "dipole_moment_D": 4.28, "highest_filled_level_eV": -5.67, "orbital_gap_eV": 2.8, "zero_point_energy_kJ_per_mol": 266.2, "entropy_at_298_K_J_per_mol_K": 425, "strongest_harmonic_infrared_bands_[cm⁻¹,km/mol]": [[433, 14], [510, 18], [860, 57], [1989, 1116], [2057, 845]], "atoms_Å": "W 0.000 0.000 0.000; C 1.843 1.353 0.589; C 1.403 0.703 1.772; C 0.091 1.168 2.050; C -0.264 2.122 1.059; C 0.817 2.236 0.157; H 2.800 1.216 0.111; H 1.966 -0.005 2.358; H -0.524 0.864 2.882; H -1.197 2.660 1.002; H 0.855 2.878 -0.709; C 0.150 -1.969 -0.070; O 0.246 -3.117 -0.098; C -1.252 -0.172 -1.523; O -1.984 -0.256 -2.408"}}, {"species": "NO", "name": "nitric oxide", "formula": "NO", "smiles": "[N]=O", "spin": "doublet", "⟨S²⟩_in_ωB97M-V": 0.753}], "notes_on_the_results": {"doubts": ["ωB97M-V's reaction energy is 54 kJ/mol below CCSD(T)'s 417 (both electronic), so the main value is unsure.", "The methods disagree on the spin of WCp(CO)2: the doublet is lower in r²SCAN-D4 and ωB97M(2). Every value is for the quartet."]}, "run_times": ["search over shapes, conformers and spins, with the learned potential OrbMol-v2, 3 runs (2 to 17 atoms): 11 to 245 s each on 4 vCPUs (AMD EPYC, Intel Xeon).", "PBE0-D3(BJ) relaxations and vibrations, in the DFT code, 2 runs (15 to 17 atoms): 2,294 to 2,877 s each on 8 vCPUs (AMD EPYC).", "single points in four functionals, with PBE0's charges and bond orders, in the DFT code, 5 runs (15 to 17 atoms): 375 to 659 s each on 8 vCPUs (AMD EPYC, Intel Xeon).", "PBE0-D3(BJ) relaxations and vibrations, in the DFT code (2 atoms): 6 s on 4 vCPUs (AMD EPYC).", "single points in four functionals, with PBE0's charges and bond orders, in the DFT code, 2 runs (2 atoms): 8 s each on 4 vCPUs (AMD EPYC).", "PBE0 single points without and with spin–orbit coupling, in the DFT code, 2 runs (15 to 17 atoms): 34 to 133 s each on 8 vCPUs (AMD EPYC).", "CCSD(T) in a triple-zeta basis, and MP2 in a quadruple-zeta one, in the DFT code (17 atoms): 33 s on one H200.", "CCSD(T) in a triple-zeta basis, and MP2 in a quadruple-zeta one, in the DFT code (15 atoms): 73 s on one H100.", "PBE0 single points without and with spin–orbit coupling, in the DFT code (2 atoms): 4 s on 4 vCPUs (AMD EPYC).", "CCSD(T) in a triple-zeta basis, and MP2 in a quadruple-zeta one, in the DFT code (2 atoms): 4 s on 4 vCPUs (AMD EPYC).", "PBE0-D3(BJ) single points of the two unrelaxed fragments, in the DFT code (15 atoms): 27 s on 8 vCPUs (AMD EPYC).", "ωB97M-V relaxation and vibrations, in the DFT code, 2 runs (15 to 17 atoms): 401 to 562 s each on 16 vCPUs (AMD EPYC).", "ωB97M-V relaxation and vibrations, in the DFT code (2 atoms): 12 s on 4 vCPUs (AMD EPYC)."]}